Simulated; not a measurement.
{"title": "Diffusion of Ag through NiSi, by Ni vacancies", "series": ["Ag in silicides, on a metal's site", "Guests in NiSi, on the Ni site"], "method": "Plane-wave PAW DFT in our DFT code, in a neutral periodic cell of the ideal crystal, of fixed size, at 0 K, with no zero-point energy or spin–orbit coupling. The learned potential PET-MAD-S 1.6 proposed starting structures, and gives none of the values. r²SCAN relaxed them with quicker settings: a 2×2×2 k-mesh, a smearing of 0.2 eV, coarser grids, larger cores for a host's late metals, and plane waves that fade out around 390 eV. r²SCAN's energies are single points at those structures, on a 6×6×6 mesh (interpolated from a coarser one) with that cutoff at 510 eV and a search for lower electronic and magnetic states, and are extrapolated from a smearing of 0.1 eV to none. PBEsol, RPBE and optB86b-vdW gave single points on the coarse mesh, with spin only where r²SCAN has moments and with those structures stretched to each one's own lattice, and take r²SCAN's correction for the mesh.", "search": "The potential found 25 forms and tried 91 paths between them. r²SCAN then made 19 relaxations, screened the saddles that could matter by single points, and made 13 climbing-image elastic bands, from bent starts. No saddle's vibrations were calculated. The search allows one vacancy, within 4.8 Å of the guest, and at most one host atom on a wrong site, so it leaves out clusters of vacancies. This is diffusion through the perfect lattice, while in a real film grain boundaries are often much faster.", "definitions": "The migration barrier is the highest saddle of the lowest path found on which the guest can travel without end, over the defect's lowest form. The pair has to travel as a whole, so the vacancy must also get round the guest, or leave it and come back. A binding energy is positive where the two attract. The activation energies are the highest saddle over the lone guest on its site, with and without the cost of making the vacancy, and hold at low temperature while few guests are paired. But where a vacancy costs less than the binding energy, most guests on these sites are paired in equilibrium, so the one with equilibrium vacancies counts from the pair, and equals the migration barrier. Clusters aren't allowed for. A guest that prefers another sort of site has to pay that difference too. A removed host atom goes to a reservoir at either of two limits. Each is where the host meets that pure element (face-centred cubic Ni; diamond-cubic Si) or, if that comes first, where the other element's vacancies cost nothing. Each method has its own limits, which are named as in r²SCAN. These are outer bounds, which ignore antisites, the host's other compounds and any that the guest would form. A relaxation volume is by how much the defect would swell the crystal at a fixed shape (which the bulk modulus also assumes), and directions are on the conventional cell's three axes.", "known_errors": "Against measurements, the main method's activation energies with equilibrium vacancies, taken at a pure element's chemical potential or midway between the two and not at these records' narrower limits, were 51% off on average (2.25 eV, and at worst 101% too high, for Mo in MoSi₂) for 10 cases in TiC, ZrC, NbC, NiAl, MoSi₂, TiSi₂, CoSi₂ and TiN, and 9 were too high. That misses our mark for the values. The other functionals erred alike. The cell's size and the search's limits explain a part. The rest, which wasn't tested, is probably that real samples are off stoichiometry, and diffuse by clusters of defects or along boundaries. So diffusion in a real film may be many decades faster. The barrier wasn't checked apart from the other terms. In tests, a final mesh 1.6 times as dense moved 9 barriers by 0.01 eV on average (0.4% of their size, and 0.03 eV at most), and 21 vacancies' formation energies by 0.03 eV on average (1.4% of their size, and 0.13 eV at most). Cells of twice the size moved 14 barriers by 0.09 eV on average (3.0% of their size, and 0.39 eV at most), and 12 vacancies' formation energies by 0.07 eV on average (2.3% of their size, and 0.29 eV at most). VASP in our DFT code's place moved 7 barriers by 0.01 eV on average (0.3% of their size, and 0.02 eV at most), and 4 vacancies' formation energies by 0.01 eV on average (0.3% of their size, and 0.02 eV at most). The search can miss a lower path or form. Of 53 routes that a test searched again, twice as hard and with other potentials, 4 ended with a saddle or a resting form over 0.1 eV lower, and 2 with one that much higher, by up to 23% of the barrier. Binding energies are less sure in proportion. The denser mesh moved 7 of them by 0.03 eV on average (9% of their size, and 0.06 eV at most), and the larger cells moved 10 by 0.04 eV (10%, and 0.14 eV at most).", "doubts": ["Some of these results are doubtful; see the notes after them."], "host": {"name": "NiSi", "structure": "MnP type", "space_group": "Pnma (62)", "r²SCAN lattice constants, Å": [5.113, 3.343, 5.57], "r²SCAN bulk modulus, GPa": 182, "supercell": "96 sites, at least 11.14 Å from their images", "formation energy, eV per atom": {"r²SCAN": -0.47, "PBEsol": -0.59, "RPBE": -0.46, "optB86b-vdW": -0.49}, "r²SCAN mean Bader charges, e": {"Ni": -0.53, "Si": 0.53}, "r²SCAN chemical potentials, in eV from the pure elements'": {"Ni-rich": {"Ni": 0.0, "Si": -0.95}, "Si-rich": {"Ni": -0.95, "Si": 0.0}}}, "values": {"migration barrier, eV": {"r²SCAN": 2.63, "PBEsol": 2.63, "RPBE": 2.39, "optB86b-vdW": 2.55}, "vacancy's formation energy, eV": {"against pure Ni": {"r²SCAN": 2.06, "PBEsol": 2.07, "RPBE": 1.89, "optB86b-vdW": 1.93}, "Ni-rich": {"r²SCAN": 2.06, "PBEsol": 2.07, "RPBE": 1.89, "optB86b-vdW": 1.93}, "Si-rich": {"r²SCAN": 1.11, "PBEsol": 0.89, "RPBE": 0.97, "optB86b-vdW": 0.95}}, "activation energy with equilibrium vacancies, eV": {"Ni-rich": {"r²SCAN": 4.47, "PBEsol": 4.46, "RPBE": 4.08, "optB86b-vdW": 4.27}, "Si-rich": {"r²SCAN": 3.52, "PBEsol": 3.28, "RPBE": 3.15, "optB86b-vdW": 3.29}}, "binding energy of the lowest pair, eV": {"r²SCAN": 0.23, "PBEsol": 0.24, "RPBE": 0.2, "optB86b-vdW": 0.22}, "activation energy at a fixed concentration of vacancies, eV": {"r²SCAN": 2.41, "PBEsol": 2.39, "RPBE": 2.18, "optB86b-vdW": 2.34}, "r²SCAN binding energy of a pair 4.26 Å apart, partly with the quicker settings, eV": 0.11, "the path's highest hop that moves the guest": {"in which": "the guest moves 2.51 Å", "its top over the lowest pair, eV": {"r²SCAN": 1.22, "PBEsol": 1.22, "RPBE": 1.01, "optB86b-vdW": 1.12}}, "directions": "That barrier is for travel along [0 1 0] or any equivalent. A vacancy that goes further than 4.8 Å from the guest wasn't tried, and might open more directions at that barrier.", "migration barrier in all three dimensions (an upper bound), eV": {"r²SCAN": 2.71, "PBEsol": 2.67, "RPBE": 2.45, "optB86b-vdW": 2.6}, "agreement": "r²SCAN, PBEsol, RPBE and optB86b-vdW put the migration barrier from 2.39 to 2.63 eV, a spread of 9% of r²SCAN's value."}, "rates": {"about": "Each is log₁₀ of a rate in s⁻¹, as ν exp(−E/kT) with that functional's energy. ν is 5.3 THz, the frequency in a sine-shaped well of the limiting hop's r²SCAN height, length and mass. That leaves out the entropy and the number of equivalent hops, which can add two or more decades, and an error of 0.1 eV is 0.75 decades at 400 °C.", "one pair's passages over the highest saddle": {"100 °C": {"r²SCAN": -22.8, "PBEsol": -22.8, "RPBE": -19.5, "optB86b-vdW": -21.8}, "400 °C": {"r²SCAN": -7.0, "PBEsol": -7.0, "RPBE": -5.2, "optB86b-vdW": -6.4}, "800 °C": {"r²SCAN": 0.4, "PBEsol": 0.4, "RPBE": 1.5, "optB86b-vdW": 0.7}}}, "the lowest form, in r²SCAN": {"form": "The guest is on a site of Ni, 0.11 Å from its centre. Empty site: Ni (4.1 Å from the guest).", "guest's nearest atoms' distances, Å": {"Si": [2.42, 2.48, 2.48, 2.56, 2.58, 2.58], "Ni": [2.64, 2.68, 2.68, 2.79]}, "guest's Bader charge, e": -0.4, "guest's Bader volume, Å³": 15.8, "guest's moment, μB": 0.0, "relaxation volume, Å³": 4.2, "atoms around the guest (x y z from it, Å)": "Si 1.76 0.11 1.66; Si 0.97 1.84 -1.35; Si -1.72 -1.66 0.65; Si -1.01 0.11 -2.35; Si -1.69 1.84 0.65; Si 1.26 -1.67 -1.52; Ni 2.55 0.14 -0.66; Ni -2.59 0.10 -0.67; Ni 0.05 -1.60 2.15; Ni 0.05 1.78 2.16; Ni 0.00 -3.16 -0.02; Ni -0.04 3.42 0.01"}, "the highest saddle, in r²SCAN": {"on a hop in which": "an atom of Ni moves 2.72 Å", "guest's nearest atoms' distances, Å": {"Si": [2.42, 2.45, 2.46, 2.55, 2.6, 2.62], "Ni": [2.64, 2.66, 2.67, 2.82]}, "guest's Bader charge, e": -0.45, "guest's Bader volume, Å³": 16.2, "guest's moment, μB": 0.0, "relaxation volume, Å³": 8.8, "atoms around the guest (x y z from it, Å)": "Si 1.78 0.19 1.64; Si -1.72 -1.61 0.67; Si 0.99 1.83 -1.31; Si -0.99 0.18 -2.34; Si 1.28 -1.95 -1.15; Si -1.70 1.87 0.67; Ni 2.57 0.01 -0.62; Ni 0.02 -1.43 2.24; Ni -2.59 0.16 -0.66; Ni 0.04 1.81 2.16; Ni -0.05 3.43 0.05"}, "path": {"about": "Energies here are r²SCAN's with the quicker settings, over form A, which is the lowest with the final ones. These hops can be repeated without end, and each round advances the guest by 1.67 Å along [0 1 0] on average.", "forms": {"A": {"energy, eV": 0.0, "form": "The guest is on a site of Ni, 0.11 Å from its centre. Empty site: Ni (4.1 Å from the guest)."}, "B": {"energy, eV": 0.18, "form": "The guest is on a site of Ni, 0.06 Å from its centre. Empty site: Ni (2.6 Å from the guest)."}, "C": {"energy, eV": 1.8, "form": "The guest is on a site of Ni, 0.17 Å from its centre. Empty or shared sites: Ni (4.1 Å from the guest), Ni (4.1 Å from the guest). An atom of Ni (4.3 Å from the guest) lies off the sites, 2.09 Å from an atom of Si."}, "D": {"energy, eV": 0.12, "form": "The guest is on a site of Ni, 0.04 Å from its centre. Empty site: Ni (4.2 Å from the guest)."}, "E": {"energy, eV": 0.21, "form": "The guest is on a site of Ni, 0.08 Å from its centre. Empty site: Ni (3.3 Å from the guest)."}, "F": {"energy, eV": 0.12, "form": "The guest is on a site of Ni, 0.09 Å from its centre. Empty site: Ni (2.6 Å from the guest)."}}, "hops": [{"from": "A", "to": "B", "in which": "an atom of Ni moves 2.8 Å", "top, eV": 2.14}, {"from": "B", "to": "A", "in which": "an atom of Ni moves 2.8 Å", "top, eV": 2.14}, {"from": "A", "to": "C", "in which": "an atom of Ni moves 2.14 Å", "top, eV": 2.22}, {"from": "C", "to": "D", "in which": "an atom of Ni moves 1.85 Å", "top, eV": 2.06}, {"from": "D", "to": "E", "in which": "an atom of Ni moves 2.72 Å", "top, eV": 2.61}, {"from": "E", "to": "F", "in which": "an atom of Ni moves 2.73 Å", "top, eV": 1.99}, {"from": "F", "to": "F", "in which": "the guest moves 2.51 Å", "top, eV": 1.19}, {"from": "F", "to": "E", "in which": "an atom of Ni moves 2.73 Å", "top, eV": 1.99}, {"from": "E", "to": "D", "in which": "an atom of Ni moves 2.72 Å", "top, eV": 2.61}, {"from": "D", "to": "C", "in which": "an atom of Ni moves 1.85 Å", "top, eV": 2.06}, {"from": "C", "to": "A", "in which": "an atom of Ni moves 2.14 Å", "top, eV": 2.22}]}, "notes_on_the_results": {"doubts": ["A host atom's hop limits the path, and atoms can take wrong sites well under its top. Cycles with two host atoms on wrong sites weren't tried, so the barrier is an upper bound."]}, "run_times": ["r²SCAN relaxation of the perfect supercell, in our DFT code (96 atoms): 26 s on 16 vCPUs (AMD EPYC).", "r²SCAN single points at the full cutoff, on the fine mesh with a search for lower electronic states, and on the coarse mesh, in our DFT code, 8 runs (95 to 96 atoms): 656 to 1,161 s each on 16 vCPUs (AMD EPYC).", "single points in PBEsol, RPBE, optB86b-vdW, in our DFT code, 4 runs (95 to 96 atoms): 66 to 749 s each on 8 vCPUs (AMD EPYC).", "relaxations of a reference crystal or molecule in each functional, in our DFT code, 8 runs (1 to 8 atoms): 6 to 66 s each on 8 vCPUs (AMD EPYC).", "a search for forms and paths with the learned potential PET-MAD-S 1.6, which only proposes structures (95 atoms): 1,275 s on 8 vCPUs (AMD EPYC).", "a stretch of the search for the lowest path, which is many r²SCAN relaxations and elastic bands, in our DFT code (95 atoms): 2,399 s on 16 vCPUs (AMD EPYC).", "a search for single sites' forms with the learned potential PET-MAD-S 1.6, which only proposes structures, 2 runs (95 to 96 atoms): 122 to 270 s each on 4 vCPUs (AMD EPYC).", "r²SCAN relaxations of one site, in our DFT code, 2 runs (95 to 96 atoms): 38 to 79 s each on 8 vCPUs (AMD EPYC)."]}